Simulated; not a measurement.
{"title": "On bare hexagonal La₂O₃(0001), NbCl₅ converts the oxide: one La atom leaves with Cl ligands, and the rest of the reagent stays", "sort": "conversion", "process": "A model of a step in thermal atomic layer etching. Materials and reagents are varied systematically, so this pair needn't be a known or workable etch.", "surface": "bare hexagonal La₂O₃(0001). The reacting atom is one of the top La atoms, chosen for its low coordination. It starts with 6 O as neighbours.", "notation": "Each energy is that of its equation's right side less the left, so it's negative where energy is released. What isn't in square brackets is a gas.", "series": [{"series": "On oxides, NbCl₅ converts the oxide: a metal atom leaves with Cl ligands, and the rest of the reagent stays", "what_changes": "the surface", "here": "bare hexagonal La₂O₃(0001)"}, {"series": "On bare hexagonal La₂O₃(0001), a reagent converts the oxide: one La atom leaves with Cl ligands, and the rest of the reagent stays", "what_changes": "the reagent", "here": "NbCl₅"}], "method": {"slab": "The slab was cut from the bulk crystal, with 2 layers of five planes, of which the lowest is held. Its back is bare and relaxed. For this record DFT relaxed all but the 45 held atoms of the slab's 90 (La₃₆O₅₄), in a periodic cell of 11.79 by 11.79 Å at 120° (1.20 nm²) that is 30 Å high.", "dft": "Plane-wave PAW DFT in our DFT code, with a cutoff of 570 eV (around which the plane waves fade out), a 2×2 mesh of k-points shifted from Γ by 0.5 and 0.5 of a step, Gaussian smearing of 0.02 eV and a dipole correction. Each gas is one molecule in a box, at the same cutoff. Structures were converged on r²SCAN+rVV10's own forces, to 0.03 eV/Å unless a doubt says otherwise, by our optimiser, in which a learned potential only chooses the next point. Each energy is then a single point with a search for lower electronic states, magnetic ones included. The values in HSE06-D3(BJ), rev-vdW-DF2, RPBE and ωB97M-V are such single points on r²SCAN+rVV10's structures, and not those methods' own minima or saddles. RPBE has no dispersion term, so can put a state that dispersion binds, as it does a large adsorbed molecule, far too high.", "search": "Each changed surface was searched with the potential PET-MAD-S 1.6, learned from r²SCAN without spin, with D3(BJ) added, in 432 relaxations from random starts, short hot dynamics, ligands placed anew and hops of anions. Only forms in which every ligand is whole and bonded to some metal atom or the new centre, and no other metal atom has moved by over 1.6 Å, were counted. Those counts include a deeper search, from new starts and with more moves of anions, for the surface with 1 Nb in place of its La atom, and 2 Cl adsorbed. Molecules' shapes and spins were searched with the learned potential OrbMol-v2. DFT relaxed the lowest one or few of each, and its own lowest is given. A lower form may exist."}, "known_errors": ["This sort of step hasn't been checked against measurements on surfaces.", "A search with twice the effort and another seed led DFT to a form of one of the changed surfaces over 0.1 eV lower in 11 of 46 repeated cases (by up to 1.33 eV). Those repeats were made without any deeper search. On halides, slabs with 1.5 to 2.1 times the atoms changed 12 cases' energies by 0.076 eV on average (2.1% of their mean size), and by at most 0.22. VASP, on the same structures and where it found the same total moments, changed 26 cases' energies by 0.035 eV on average (1.3% of their mean size), and by at most 0.18. A finer k-mesh changed 24 cases' energies by 0.007 eV on average (0.2% of their mean size), and by at most 0.08.", "With two or more ligands on the atom, one search alone can miss a far lower form. ", "Molecules and crystals passed our check of the changes between like cases, against measured or tabulated enthalpies, which include the vibrations that these energies lack. r²SCAN+rVV10's mean errors, with their shares of the enthalpies' mean size, were 0.17 eV (5%) for 19 sublimations of halides, 0.10 eV (9%) for 13 gaseous dimers and adducts, 0.31 eV (33%) for 9 gas reactions that each exchange two to four F for Cl (half of it from InF₃ alone) and 0.33 eV (35%) for 4 reactions that form gaseous acetylacetonates. In the first two groups its values mostly lie above the enthalpies. On r²SCAN+rVV10's structures the four shares were 4, 8, 50 and 52% in HSE06-D3(BJ); 11, 10, 39 and 46% in rev-vdW-DF2; 43, 42, 41 and 53% in RPBE; 4, 5, 35 and 24% in ωB97M-V.", "Energies are electronic ones, extrapolated to no smearing, with no zero-point, thermal or entropy terms and no spin–orbit coupling. They hold for this slab and coverage, and the slab's size wasn't varied for this case.", "These are differences between minima. No barrier was calculated, nor any decomposition of the ligands, and each gas is the one written molecule, though some would condense or form larger ones.", "A conversion counts from the free reagent and the bare surface, so it includes the binding of all that stays. The merely adsorbed reagent may lie far lower, so a negative value doesn't show that the oxide is etched."], "values": [{"quantity": "energy of the conversion", "definition": "[the starting surface] + NbCl₅ → [the surface with 1 Nb in place of its La atom, and 2 Cl adsorbed] + LaCl₃", "eV": {"r²SCAN+rVV10": -3.26, "HSE06-D3(BJ)": -3.54, "rev-vdW-DF2": -2.77, "RPBE": -2.81, "ωB97M-V": -3.52}, "agreement": "The 4 methods with dispersion agree on the sign, and span 0.77 eV, or 24% of r²SCAN+rVV10's value. RPBE, without dispersion, has the same sign as r²SCAN+rVV10."}], "states": {"about": "All of these are r²SCAN+rVV10's, unless a key names another method. An atom's number is its place in the cell, and a bonded neighbour is any atom within about 1.3 times the sum of the covalent radii. A slab's gap and edges are those of the whole thin slab at its k-points, surface states and underside included, so they aren't the material's own. Those points omit Γ, so they can overstate even the slab's gap, and serve only to compare states. Where a molecule has no bound empty level, its LUMO is a state of its box. The dipole is the whole cell's, and is positive where its positive end is on top. Numbers differ from state to state. Positions are those of the reacting atom, its ligands and their bonded neighbours, or of the atoms around a vacancy, with the vacuum along +z.", "each": [{"state": "the starting surface", "formula": "La₃₆O₅₄", "bonded_neighbours_Å": {"La78": "O87 2.35, O90 2.35, O86 2.35, O69 2.72, O70 2.72, O72 2.72"}, "bonds_that_tie_it_to_the_surface_Å": {"La78": [2.35, 2.35, 2.35, 2.72, 2.72, 2.72]}, "bader_charges_e": {"La78": 2.09}, "gap_eV": {"r²SCAN+rVV10": 4.45, "HSE06-D3(BJ)": 5.39}, "band_edges_from_the_vacuum_eV": {"r²SCAN+rVV10": {"highest_filled": -5.74, "lowest_empty": -1.29}, "HSE06-D3(BJ)": {"highest_filled": -6.37, "lowest_empty": -0.98}}, "dipole_e_Å": 0.01, "positions_Å": "O69 0.00 6.80 14.16; O70 1.96 10.20 14.16; O72 3.92 6.80 14.16; La78 1.96 7.94 15.67; O86 1.96 5.67 16.27; O87 0.00 9.07 16.27; O90 3.92 9.07 16.27"}, {"state": "NbCl₅", "formula": "NbCl₅", "bonded_neighbours_Å": {"Nb1": "Cl6 2.27, Cl4 2.27, Cl5 2.27, Cl2 2.32, Cl3 2.32"}, "bader_charges_e": {"Nb1": 2.41, "Cl6": -0.47}}, {"state": "the surface with 1 Nb in place of its La atom, and 2 Cl adsorbed", "formula": "La₃₅NbO₅₄Cl₂", "other_starts_relaxed_by_dft_lie_higher_by_eV": [0.02, 0.15, 0.15], "bonded_neighbours_Å": {"Nb90": "O86 1.83, O89 1.87, O85 1.89, O70 1.92"}, "bonds_that_tie_it_to_the_surface_Å": {"Nb90": [1.83, 1.87, 1.89, 1.92]}, "ligands'_bonds_to_metal_atoms_Å": ["Cl: Cl91–La73 3.00, Cl91–La75 3.16, Cl91–La76 2.91", "Cl: Cl92–La73 3.12, Cl92–La74 3.05, Cl92–La77 2.90"], "bader_charges_e": {"Nb90": 2.66, "Cl91": -0.76, "Cl92": -0.77, "sum over the ligands": -1.53}, "gap_eV": {"r²SCAN+rVV10": 3.63, "HSE06-D3(BJ)": 4.65}, "band_edges_from_the_vacuum_eV": {"r²SCAN+rVV10": {"highest_filled": -6.22, "lowest_empty": -2.59}, "HSE06-D3(BJ)": {"highest_filled": -6.83, "lowest_empty": -2.19}}, "dipole_e_Å": -0.4, "positions_Å": "O70 1.98 9.51 14.35; La73 1.94 1.31 15.90; La74 -0.01 4.54 15.78; La75 -1.91 7.89 15.75; La76 -0.11 11.13 15.82; La77 4.00 4.69 15.59; O85 2.01 6.28 15.57; O86 0.52 8.71 16.57; O89 3.59 8.83 16.53; Nb90 2.04 8.16 15.71; Cl91 -2.03 10.28 17.83; Cl92 2.24 3.83 17.71"}, {"state": "LaCl₃", "formula": "LaCl₃", "bonded_neighbours_Å": {"La1": "Cl3 2.58, Cl4 2.58, Cl2 2.58"}, "bader_charges_e": {"La1": 2.07, "Cl2": -0.69, "Cl3": -0.69, "Cl4": -0.69}, "homo_lumo_gap_eV": {"r²SCAN+rVV10": 4.88, "HSE06-D3(BJ)": 5.58}, "positions_Å": "La1 8.31 8.38 8.52; Cl2 6.22 7.99 7.06; Cl3 9.83 6.35 8.91; Cl4 9.49 10.66 8.24"}]}, "run_times": ["r²SCAN+rVV10 relaxation in our DFT code, with the learned potential PET-MAD choosing the steps, 5 runs (90 to 92 atoms): 78 to 242 s each on 16 vCPUs (AMD EPYC, Intel Xeon).", "r²SCAN+rVV10 single point in our DFT code, with a search for lower electronic states, 5 runs (90 to 92 atoms): 175 to 803 s each on 16 vCPUs (AMD EPYC, Intel Xeon, Intel Xeon 6975P-C).", "search for low forms with the learned potential PET-MAD and D3(BJ), 4 runs (92 atoms): 1,642 to 3,362 s each on 16 vCPUs (AMD EPYC).", "search for low forms with the learned potential PET-MAD and D3(BJ) (90 atoms): 1,950 s on 32 vCPUs (AMD EPYC).", "rev-vdW-DF2 single point in our DFT code, with a search for lower electronic states, 2 runs (90 to 92 atoms): 117 to 312 s each on 16 vCPUs (AMD EPYC, AMD EPYC 9755).", "RPBE single point in our DFT code, with a search for lower electronic states, 2 runs (90 to 92 atoms): 113 to 262 s each on 16 vCPUs (AMD EPYC, AMD EPYC 9755).", "HSE06-D3(BJ) single point in our DFT code, with a search for lower electronic states (90 atoms): 36 s on one H200.", "ωB97M-V single point in our DFT code, with a search for lower electronic states (90 atoms): 90 s on one H200.", "search for a molecule's low forms with the learned potential OrbMol-v2, 2 runs (4 to 6 atoms): 12 to 24 s each on 8 vCPUs (AMD EPYC).", "r²SCAN+rVV10 relaxation of a molecule in our DFT code, with the learned potential OrbMol-v2 choosing the steps, 2 runs (4 to 6 atoms): 17 to 29 s each on 16 vCPUs (AMD EPYC).", "r²SCAN+rVV10 single point of a molecule in our DFT code, with a search for lower electronic states, 2 runs (4 to 6 atoms): 38 to 67 s each on 8 vCPUs (AMD EPYC).", "rev-vdW-DF2 single point of a molecule in our DFT code, with a search for lower electronic states, 2 runs (4 to 6 atoms): 26 to 49 s each on 8 vCPUs (AMD EPYC).", "RPBE single point of a molecule in our DFT code, with a search for lower electronic states, 2 runs (4 to 6 atoms): 13 to 21 s each on 8 vCPUs (AMD EPYC).", "HSE06-D3(BJ) single point of a molecule in our DFT code, with a search for lower electronic states (6 atoms): 12 s on one H200.", "ωB97M-V single point of a molecule in our DFT code, with a search for lower electronic states (6 atoms): 22 s on one H200.", "a run of our DFT code that needed more memory, 2 runs (92 atoms): 640 to 3,024 s each on 16 vCPUs (AMD EPYC 9755).", "HSE06-D3(BJ) single point in our DFT code, with a search for lower electronic states (92 atoms): 30 s on one H100.", "ωB97M-V single point in our DFT code, with a search for lower electronic states (92 atoms): 78 s on one H100.", "HSE06-D3(BJ) single point of a molecule in our DFT code, with a search for lower electronic states (4 atoms): 31 s on 8 vCPUs (AMD EPYC).", "ωB97M-V single point of a molecule in our DFT code, with a search for lower electronic states (4 atoms): 78 s on 8 vCPUs (AMD EPYC)."]}